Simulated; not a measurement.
{"formula": "(NH4)2InF5", "space_group": "C2/c", "property": "effective masses", "method": {"name": "r²SCAN+rVV10 without spin–orbit coupling or phonons, as the bare bands' conductivity masses, averaged over each edge's carriers at 300 K", "program": "The DFT code and BoltzTraP2 26.3.1", "known_error": "We have no test on bands as narrow as its holes', whose masses depend strongly on the functional, and whose real carriers often hop as small polarons, while in our tests the electrons' masses of 12 semiconductors were 8% off HSE06's."}, "notes": ["A carrier's mass is the harmonic mean over directions.", "The distance to the next band is the least at one k-point, among the states within 0.1 eV of the edge.", "A density-of-states mass gives the effective density of states at 300 K, and can lie under the conductivity mass where a band isn't parabolic.", "Coordinates of k are in the reciprocal axes of the conventional cell.", "The remaining notes are on the crystal's structure and ground state.", "The gap in r²SCAN+rVV10 is typically 20 to 30% too narrow, by our tests."], "values": {"electron_mass_mₑ": 0.6, "electron_masses_by_direction_mₑ": {"at 3° from c": 0.55, "at 3° from the normal to the bc plane": 0.62, "along b": 0.63}, "electron_density_of_states_mass_mₑ": 0.59, "effective_density_of_conduction_states_at_300_K_per_cm3": 1.1e+19, "conduction_bottom_at": "Γ", "distance_to_the_next_conduction_band_eV": 2.25, "hole_mass_mₑ": 6.3, "hole_masses_by_direction_mₑ": {"at 6° from a": 4.5, "along b": 6.3, "at 6° from the normal to the ab plane": 10}, "hole_density_of_states_mass_mₑ": 5.2, "effective_density_of_valence_states_at_300_K_per_cm3": 2.9e+20, "valence_top_at": "zone-boundary point k = (1, 0, 0)", "distance_to_the_next_valence_band_eV": 0.0}, "structure": {"cell": {"a": 11.163, "b": 6.794, "c": 7.814, "beta": 94.56}, "sites": [["N", "8f", 0.1676, 0.4952, 0.1794], ["H", "8f", 0.1128, 0.3991, 0.2382], ["H", "8f", 0.1187, 0.4023, 0.6058], ["H", "8f", 0.2187, 0.4187, 0.0978], ["H", "8f", 0.2253, 0.4402, 0.7729], ["In", "4a", 0, 0, 0], ["F", "4e", 0, 0.8771, 0.25], ["F", "8f", 0.0654, 0.2669, 0.4244], ["F", "8f", 0.1724, 0.1026, 0.0566]], "relaxed_in": "r²SCAN+rVV10", "starting_structure": "a calculated one from the Open Quantum Materials Database"}, "ground_state": {"method": "r²SCAN+rVV10", "program": "dft", "energy_above_hull_meV_per_atom": 0, "magnetic_order": "none"}, "run_times": {"this_property": ["r²SCAN+rVV10 single point with band energies, 5 runs (32 atoms, 36 k-points): from 7 s (bands at 147 k-points) to 29 s (bands at 320 k-points) on 16 vCPUs, summing to 71 s.", "BoltzTraP2, band interpolation and Boltzmann transport (32 atoms, 12 bands, 464 irreducible k-points): 7 s on 4 vCPUs (AMD EPYC).", "Together these used 19 vCPU-minutes."]}}